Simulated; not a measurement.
{"step": "CH3NH2* → CH2NH2* + H*", "face": "RhAl(110)", "about": "Part of a network of reactions for the thermal atomic layer deposition of RhAl on itself. The slab was cut from the crystal at rev-vdW-DF2's lattice (a = 2.990 Å), and is 6.4 Å thick, with its lowest 50% of atoms held and Al and Rh outermost. In rev-vdW-DF2 it had the lowest surface energy of 8 endings of 5 low-index faces that aren't polar, each in its smallest cell, at chemical potentials midway between those of the film's equilibria with its two neighbouring solids. In rev-vdW-DF2's tests of this slab with Cl, CO and an adatom, a finer k-mesh than the energies' moved an energy of adsorption by up to 0.04 eV (2.3%), a wider cell (where the site was the same) by 0.009 eV (0.5%), and more held layers by 0.06 eV (3.7%), where the percentages are of those energies' mean size.", "method": "Plane-wave PAW DFT in our DFT code. rev-vdW-DF2 made the structures and vibrations, from starts that learned potentials proposed, and r²SCAN+rVV10, optB88-vdW and RPBE are single points on those structures. optB88-vdW is close kin to rev-vdW-DF2, so their agreement shows little, and RPBE has no dispersion, so it binds large fragments too weakly. A star marks what is adsorbed. Each fragment is alone in its cell on a clean face, where a film that grows is crowded and rough. Energies are electronic, with no zero-point energy unless they say so. The slab is Al32Rh32, with its lowest 32 atoms held, in a cell of 1.01 nm² by 22.5 Å, with a dipole correction. Its k-mesh is 2×2 shifted for structures and 3×3 for energies, which are extrapolated from a Gaussian smearing of 0.2 eV. Each energy had a search for lower electronic states. rev-vdW-DF2's also tested for a magnet, and the other methods have spin only where it found one. Wavenumbers are with the slab held still, so by the reduced mass the stretch of a bond to one of its atoms is too low, by up to about half where that atom is much the lighter. Reactants and products are each at their lowest found, and apart, from runs that aren't among those timed here. Free molecules and solids were relaxed in rev-vdW-DF2 too, in cells and meshes of their own, and each method has one cutoff for them and the slab. Atoms count as bonded within 1.22 times the sum of their covalent radii plus 0.1 Å, and hollows of different stacking aren't told apart.", "search": "The learned potential PET-MAD began 18 scans and 40 guesses with the bonds half made, and refined the lowest, which it also tried at 24 other places. Another learned potential climbed from 32 copies of the lowest tops. DFT tried 3 of the lowest paths, and a lower one may exist. Moves between sites and conformers are taken to be faster than the step. One calculator jumped between all these structures, which is the likely cause of any warning on its trajectory's energy.", "known_errors": ["Against 15 barriers of small molecules on Ru, Rh, Ir and NiAl, derived from measurements (three are those of functionals that match molecular beams, one of them RPBE), the mean absolute error was 0.41 eV (46% of the mean size) in rev-vdW-DF2, 0.50 (55%) in r²SCAN+rVV10, 0.35 (39%) in optB88-vdW and 0.16 (18%) in RPBE. On average rev-vdW-DF2 put the 7 from the gas 0.56 eV (77%) too low, the 5 splittings on the surface 0.29 eV (31%) too low and the 3 recombinations 0.28 eV (22%) too high. In rev-vdW-DF2, 29 differences between them of over 0.2 eV (0.87 on average) were 58% off, and 86% had the right sign. So rev-vdW-DF2 missed our pass mark (0.2 eV and 25%, with differences under 50% off and 85% right in sign). RPBE met it. Trends between faces are barely tested. No measured case had a halogen, a precursor or a large ligand, or was on Mo or a silicide.", "A random 162 steps were searched again on PET-MAD alone, about three times as hard and from another seed. In rev-vdW-DF2 its top was over 0.1 eV lower (about 14% of a typical barrier) in 24, and that much higher in 11. Only 10 of the lower ones were converged saddles that lead to the products, and those were at most 0.5 eV lower.", "As a test of the program alone, VASP made r²SCAN+rVV10 single points on the same structures for 1099 steps of smaller fragments without spin. Its barriers differed from our DFT code's by a mean 0.004 eV (0.6% of their mean size), and by at most 0.03."], "outcome": "The top is a saddle that was converged on DFT's forces, with a negative curvature along its mode. DFT relaxations from its two sides gave the structures before and after it. Those could stop at 0.05 eV/Å, so either may be a shelf and no true minimum.", "top_above_the_reactants_eV": {"rev-vdW-DF2": 0.93, "r²SCAN+rVV10": 0.9, "optB88-vdW": 1.07, "RPBE": 1.15, "range": "0.25 eV, 25% of their mean size (0.17 eV without RPBE)"}, "top_above_the_free_molecule_eV": {"rev-vdW-DF2": -0.14, "r²SCAN+rVV10": -0.25, "optB88-vdW": -0.04, "RPBE": 0.67, "range": "0.92 eV, 335% of their mean size (0.21 eV without RPBE)", "signs": "differ, but only by RPBE's"}, "reaction_energy_eV": {"rev-vdW-DF2": 0.16, "r²SCAN+rVV10": 0.09, "optB88-vdW": 0.27, "RPBE": 0.4, "range": "0.31 eV, 135% of their mean size (0.18 eV without RPBE)", "signs": "agree"}, "rates": {"about": "By transition-state theory, at kT/h over the highest in free energy of the top and the two sides, with no tunnelling, diffusion or count of equivalent paths. Where two fragments meet, a constant is per site, and is to be multiplied by both coverages. The adsorbate's atoms vibrate harmonically on a rigid slab, with imaginary modes and those under 50 cm⁻¹ raised to that, which understates the entropy of what is loosely bound.", "°C": [200, 300, 400], "forward": {"rev-vdW-DF2_zero_point_change_to_the_top_eV": -0.17, "rev-vdW-DF2_prefactor_over_the_top_at_300_°C_per_s": "9.8e+11", "log10_rate_constant_per_s": {"rev-vdW-DF2": [3.8, 5.3, 6.3], "r²SCAN+rVV10": [4.2, 5.6, 6.5], "optB88-vdW": [2.4, 4.1, 5.3], "RPBE": [1.5, 3.3, 4.7], "range": [2.7, 2.3, 1.8], "range_without_RPBE": [1.8, 1.5, 1.2]}}, "backward": {"rev-vdW-DF2_zero_point_change_to_the_top_eV": 0.0, "rev-vdW-DF2_prefactor_over_the_top_at_300_°C_per_s": "7.9e+12", "log10_rate_constant_per_s": {"rev-vdW-DF2": [4.7, 6.1, 7.2], "r²SCAN+rVV10": [4.2, 5.8, 6.9], "optB88-vdW": [4.4, 5.9, 7.0], "RPBE": [4.8, 6.3, 7.3], "range": [0.6, 0.5, 0.4], "range_without_RPBE": [0.5, 0.3, 0.3]}}, "from_the_gas": {"about": "Of an ideal gas that is trapped at every collision, and then either leaves or takes this step, on 15 sites a nm².", "collisions_per_site_and_s_at_10_Pa": [14000.0, 13000.0, 12000.0], "log10_chance_per_collision": {"rev-vdW-DF2": [-2.2, -2.5, -2.7], "r²SCAN+rVV10": [-1.0, -1.5, -1.8], "optB88-vdW": [-3.2, -3.3, -3.4], "RPBE": [-10.8, -9.6, -8.7], "range": [9.8, 8.1, 6.9], "range_without_RPBE": [2.2, 1.8, 1.6]}}}, "in_rev-vdW-DF2": {"apart": {"CH3NH2*": "N to 1 Al", "CH2NH2*": "C to 1 Rh; N to 1 Al", "H*": "H to 1 Al and 2 Rh"}, "along_the_path": {"before": {"eV_against_the_top_on_the_structures_mesh": -0.95, "parting_C1–H3_Å": 1.1, "bonded": "N to 1 Al"}, "top": {"eV_against_the_top_on_the_structures_mesh": 0.0, "parting_C1–H3_Å": 1.51, "bonded": "C to 1 Rh; H to 1 Rh; N to 1 Al"}, "after": {"eV_against_the_top_on_the_structures_mesh": -0.61, "parting_C1–H3_Å": 2.48, "bonded": "C to 1 Rh; H to 1 Al and 2 Rh; N to 1 Al"}}, "at_the_top": {"bonds_to_the_slab_Å": {"C1–Rh(s)": [2.33], "H3–Rh(s)": [1.7], "N5–Al(s)": [2.08]}, "own_bonds_Å": {"C1–H2": 1.1, "C1–H4": 1.09, "C1–N5": 1.49, "N5–H6": 1.03, "N5–H7": 1.03}, "bader_charge_e": -0.23, "bader_charges_e": {"C1": 0.13, "H2": 0.04, "H3": -0.03, "H4": 0.06, "N5": -1.18, "H6": 0.38, "H7": 0.38}, "work_function_eV": {"clean": 5.05, "with_it": 4.05}, "d_band_centre_of_the_bonded_atoms_when_clean_eV": -1.61, "largest_move_of_a_slab_atom_Å": 0.15, "wavenumbers_cm-1": "970i 98 142 169 305 423 520 677 736 929 991 1027 1119 1262 1405 1549 1577 2999 3058 3322 3405", "structure_Å": "C1 0.00 0.00 2.16; H2 -0.30 0.77 2.88; H3 -0.09 1.05 1.08; H4 -0.53 -0.92 2.40; N5 1.47 -0.21 2.15; H6 1.97 0.52 2.67; H7 1.74 -1.12 2.55; Rh(s) -0.73 -0.05 -0.05; Al(s) 1.96 -0.14 0.12"}}, "notes": ["No barrier was sought between the gas and its adsorbed state."], "run_times": ["a search for a fragment's poses with the learned potential PET-MAD (71 atoms): 106 s on 16 vCPUs (AMD EPYC).", "a search for a step's saddles with the learned potential PET-MAD (71 atoms): 812 s on 16 vCPUs (AMD EPYC).", "rev-vdW-DF2 search for a saddle and its ends in our DFT code, with the learned potential PET-MAD choosing the steps (71 atoms): 1,051 s on 16 vCPUs (Intel Xeon).", "rev-vdW-DF2 relaxation of a slab in our DFT code (64 atoms): 21 s on 16 vCPUs (AMD EPYC).", "rev-vdW-DF2 single point on a slab in our DFT code, with a search for lower electronic states, 3 runs (64 to 71 atoms): 12 to 230 s each on 16 vCPUs (AMD EPYC).", "r²SCAN+rVV10 single point on a slab in our DFT code, with a search for lower electronic states, 2 runs (64 to 71 atoms): 55 to 132 s each on 16 vCPUs (AMD EPYC, Intel Xeon).", "optB88-vdW single point on a slab in our DFT code, with a search for lower electronic states, 2 runs (64 to 71 atoms): 19 to 43 s each on 16 vCPUs (AMD EPYC, Intel Xeon).", "RPBE single point on a slab in our DFT code, with a search for lower electronic states, 2 runs (64 to 71 atoms): 16 to 36 s each on 16 vCPUs (AMD EPYC).", "searches for saddles and their ends with a learned potential, and not DFT (71 atoms): 20 s on one shared H100.", "rev-vdW-DF2 force constants of an adsorbate by finite differences in our DFT code, 2 runs (71 atoms): 151 to 223 s each on 16 vCPUs (AMD EPYC)."]}